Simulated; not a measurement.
{"title": "The residual resistivity of Mo (bcc) with C between the sites, 12.0 for each 100 of all its sites", "composition, at.%": {"Mo": 89.3, "C": 10.7}, "the perfect crystal": "Mo (bcc), Im-3m (229)", "series": ["The residual resistivity of Mo (bcc) with C between the sites", "The residual resistivity of Mo (bcc) with defects, about 12 for each 100 of all the crystal's sites", "The residual resistivity of conductors with C between the sites, about 12 for each 100 of all the crystal's sites"], "method": "The Kubo–Greenwood formula, summed by our own script on the levels and velocities of plane-wave PAW DFT in VASP 6.6.1, in r²SCAN, PBEsol and LDA, all on structures that PBEsol relaxed at 520 eV on 2×2×2 k-points. Each method has one self-consistent run on each cell, on 8 other inequivalent k-points, at 400 eV, with a Gaussian smearing of 0.1 eV and the PBE PAW datasets C and Mo. The runs have no spin, and no moments were tried. A periodic cell conducts perfectly by itself, so each one's conductivity, as a mean over directions, was summed with an added scattering rate η of 0.1 to 0.5 eV (a Lorentzian's half width), and fitted to 1/(ρ + aη) + cη. The result is the cells' mean ρ, and the extrapolation is our own. The atoms are at rest, so it leaves out phonons, as well as grain boundaries, surfaces, spin–orbit coupling and localisation beyond the cell.", "structures found by": "Three supercells of different shapes each had 200 Mo sites. In each, 24 C atoms were put at random, but at least 2.45 Å apart, on images of one place. That place is the lowest that the learned potential PET-MAD found for a lone one, by relaxing it from 3 holes and points between neighbours. Each cell was shaken and relaxed on PET-MAD, and PBEsol then relaxed its atoms and its cell. The disorder is frozen in, and wasn't annealed. We didn't calculate whether the crystal would hold so much, or would hold it in this form, so a real film may instead have other defects, clusters or a second phase.", "our tests": "We compared about 680 of our results with about 3 defects for each 100 sites, in PBEsol, with the dilute limit by another method and program, which they needn't match exactly. In hosts with ample carriers, about 530 defects with no spin gave a median of 0.99 times that limit, with four fifths between 0.78 and 1.22 times, and all between 0.3 and 2.5. Another 70 weak scatterers, whose limit is under 5 µΩ·cm, gave 0.8 to 2.3 times, and 34 that were run with spin 0.2 to 1.9. In semimetals and other hosts with few carriers, 46 gave 0.1 to 3.3 times. That leaves out the cases that we call unresolved and ten whose guests lay in another place, and no larger amount was compared. The functionals share these errors, so their spread is no bound on them.", "lab check": "This method narrowly passed its lab check on crystals. r²SCAN (or PBEsol, for three with moments) was off by a factor of 1.32 on average, where our limit for passing is 1.35, against the measured residual resistivities of 21 crystals with 2 to 26% of vacancies or solutes. It gave 0.6 to 1.3 times the measured value, but 3.5 times for one nitride whose perfect crystal is unstable. It put in the right order all ten pairs that differ only in amount, and whose measured values differ by over 20%. None had interstitials or exchanged atoms, and none was of NiAl, TiN, Ru, Mo, Rh or Ir.", "results": {"r²SCAN": {"the residual resistivity, in µΩ·cm": 58.6, "the same from each cell alone, µΩ·cm": [58.0, 62.2, 55.8], "the same from η of 0.2 to 0.6 eV, µΩ·cm": 59.3, "the same for the perfect crystal, which should give zero, µΩ·cm": 0.1, "states at the Fermi level, per eV and atom": 0.64, "the perfect crystal's states there": 0.52}, "PBEsol": {"the residual resistivity, in µΩ·cm": 56.4, "the same from each cell alone, µΩ·cm": [55.5, 59.5, 54.3], "the same from η of 0.2 to 0.6 eV, µΩ·cm": 57.1, "the same for the perfect crystal, which should give zero, µΩ·cm": 0.1, "states at the Fermi level, per eV and atom": 0.69, "the perfect crystal's states there": 0.57}, "LDA": {"the residual resistivity, in µΩ·cm": 55.8, "the same from each cell alone, µΩ·cm": [54.9, 58.8, 53.7], "the same from η of 0.2 to 0.6 eV, µΩ·cm": 56.4, "the same for the perfect crystal, which should give zero, µΩ·cm": 0.1, "states at the Fermi level, per eV and atom": 0.69, "the perfect crystal's states there": 0.57}}, "the methods' range, as % of their mean": 5, "the resistivity over the number of defects for each 100 of all the sites, µΩ·cm": {"r²SCAN": 4.9, "PBEsol": 4.7, "LDA": 4.6}, "each element's rough share of the states at the Fermi level within the atoms' spheres, in r²SCAN, %": {"Mo": 99, "C": 1}, "the relaxed cells, in PBEsol": {"density, g/cm³": 10.0, "the perfect crystal's density, g/cm³": 10.5, "swelling over the perfect crystal with as many sites, % by volume (unsure by 0.5 points or more)": 6.3, "a guest's mean number of host atoms within 1.25 times its distance from the second nearest": {"Mo": 6.0}, "the largest principal strain of any cell against the perfect crystal, at equal volumes, % (unsure by up to 2 points)": 1.8, "rms move of the atoms from their sites, Å": 0.23, "shortest and typical distance from an atom of the first element to the nearest of the second, Å": {"C–C": [2.76, 3.49], "C–Mo": [1.94, 1.99], "Mo–Mo": [2.48, 2.61]}}, "the first cell": {"vectors, Å": [[-3.244, -6.309, -12.69], [3.253, -12.626, 6.347], [-14.524, -1.563, 4.733]], "atoms, Å": [["C", -14.52, -6.33, -6.16], ["C", -1.6, -9.5, 3.18], ["C", -11.3, -9.45, -3.02], ["C", -11.31, -7.86, -9.48], ["C", -8.08, -9.45, 3.18], ["C", -11.26, -17.36, -3.24], ["C", -11.4, -6.17, -0.09], ["C", -12.89, -14.26, -1.66], ["C", -6.43, -11.09, 0.01], ["C", -7.98, -12.66, -3.13], ["C", -6.4, -17.44, -1.59], ["C", -3.25, -4.73, -3.13], ["C", -16.18, -7.79, -7.83], ["C", -1.72, -14.16, -3.17], ["C", -16.26, -7.85, -3.19], ["C", -9.71, -7.77, 1.54], ["C", -12.97, -15.74, 4.65], ["C", -12.92, -11.01, 3.1], ["C", 0.05, -7.83, 1.44], ["C", -12.88, -14.11, -4.71], ["C", -9.69, -11.03, 6.06], ["C", -12.89, -3.17, 1.56], ["C", -0.1, -15.77, -4.9], ["C", -8.05, -4.67, 3.23], ["Mo", -9.65, -19.0, -3.3], ["Mo", -8.04, -17.36, -4.85], ["Mo", -6.47, -15.79, -6.33], ["Mo", -6.5, -18.97, -3.12], ["Mo", -4.82, -17.37, -4.77], ["Mo", -3.29, -15.81, -6.48], ["Mo", -1.69, -14.19, -8.12], ["Mo", -1.7, -17.34, -4.76], ["Mo", -14.89, -14.06, -4.79], ["Mo", -12.94, -12.52, -6.24], ["Mo", -14.58, -17.39, -2.17], ["Mo", -12.76, -15.75, -3.26], ["Mo", -10.87, -14.2, -4.84], ["Mo", -9.59, -12.57, -6.3], ["Mo", -8.05, -10.99, -7.85], ["Mo", -6.54, -9.46, -9.5], ["Mo", -4.95, -7.89, -11.04], ["Mo", -13.27, -18.9, -0.09], ["Mo", -11.2, -17.39, -1.24], ["Mo", -9.66, -15.9, -3.27], ["Mo", -7.92, -14.17, -4.7], ["Mo", -6.44, -12.63, -6.33], ["Mo", -4.92, -11.08, -7.95], ["Mo", -3.38, -9.51, -9.54], ["Mo", -8.37, -17.4, -1.61], ["Mo", -6.41, -15.9, -3.15], ["Mo", -4.78, -14.28, -4.86], ["Mo", -3.35, -12.64, -6.43], ["Mo", -1.8, -11.07, -7.95], ["Mo", -4.41, -17.41, -1.59], ["Mo", -3.22, -15.75, -3.22], ["Mo", -1.65, -14.34, -5.16], ["Mo", -0.28, -15.66, -2.91], ["Mo", -16.28, -9.38, -6.29], ["Mo", -14.18, -7.76, -7.72], ["Mo", -14.63, -11.04, -4.78], ["Mo", -12.95, -9.45, -6.17], ["Mo", -11.19, -7.97, -7.48], ["Mo", -14.9, -14.16, -1.73], ["Mo", -12.94, -12.7, -3.16], ["Mo", -11.34, -10.93, -4.56], ["Mo", -9.53, -9.46, -6.2], ["Mo", -8.02, -7.91, -7.89], ["Mo", -6.46, -6.35, -9.53], ["Mo", -13.04, -15.82, -0.22], ["Mo", -10.89, -14.27, -1.56], ["Mo", -9.96, -12.53, -3.13], ["Mo", -7.96, -11.11, -4.66], ["Mo", -6.43, -9.5, -6.34], ["Mo", -4.9, -7.94, -7.92], ["Mo", -3.33, -6.3, -9.4], ["Mo", -11.12, -17.37, 1.6], ["Mo", -9.51, -15.77, 0.04], ["Mo", -7.96, -14.25, -1.7], ["Mo", -5.99, -12.74, -3.17], ["Mo", -4.81, -11.08, -4.77], ["Mo", -3.32, -9.54, -6.31], ["Mo", -1.76, -8.26, -7.94], ["Mo", -7.89, -17.35, 1.67], ["Mo", -6.37, -15.95, -0.05], ["Mo", -4.71, -14.32, -1.56], ["Mo", -3.15, -12.67, -3.19], ["Mo", -1.69, -11.08, -4.77], ["Mo", -3.16, -15.81, 0.11], ["Mo", -1.67, -14.15, -1.16], ["Mo", -0.18, -12.64, -3.25], ["Mo", 0.03, -15.69, 0.14], ["Mo", -14.68, -7.82, -4.67], ["Mo", -12.5, -6.32, -6.08], ["Mo", -14.6, -11.11, -1.53], ["Mo", -13.31, -9.53, -3.1], ["Mo", -11.18, -7.95, -4.51], ["Mo", -9.53, -6.29, -6.32], ["Mo", -12.95, -12.74, -0.09], ["Mo", -11.33, -10.93, -1.51], ["Mo", -9.29, -9.45, -3.07], ["Mo", -7.95, -7.9, -4.73], ["Mo", -6.36, -6.38, -6.29], ["Mo", -4.82, -4.77, -7.8], ["Mo", -12.84, -15.71, 2.64], ["Mo", -11.16, -14.18, 1.42], ["Mo", -9.64, -12.57, 0.0], ["Mo", -7.92, -11.16, -1.53], ["Mo", -6.28, -9.5, -3.18], ["Mo", -4.84, -7.97, -4.78], ["Mo", -3.21, -6.35, -6.36], ["Mo", -9.62, -15.77, 3.04], ["Mo", -8.0, -14.22, 1.55], ["Mo", -6.37, -13.07, -0.03], ["Mo", -4.81, -11.06, -1.52], ["Mo", -3.16, -9.61, -3.14], ["Mo", -1.65, -7.99, -4.77], ["Mo", -6.36, -15.81, 3.1], ["Mo", -4.76, -14.27, 1.6], ["Mo", -3.23, -12.61, 0.05], ["Mo", -1.61, -11.07, -1.53], ["Mo", 0.01, -9.5, -3.12], ["Mo", -1.65, -14.1, 1.72], ["Mo", 0.05, -12.64, 0.05], ["Mo", 1.66, -14.12, 1.92], ["Mo", -16.24, -5.89, -3.19], ["Mo", -14.72, -7.87, -1.65], ["Mo", -12.91, -6.3, -3.11], ["Mo", -13.05, -9.48, -0.01], ["Mo", -11.38, -7.88, -1.56], ["Mo", -9.55, -6.32, -3.18], ["Mo", -7.95, -4.76, -4.76], ["Mo", -12.92, -12.97, 3.04], ["Mo", -11.4, -11.03, 1.54], ["Mo", -9.68, -9.38, 0.05], ["Mo", -7.93, -7.87, -1.6], ["Mo", -6.38, -6.34, -3.17], ["Mo", -4.79, -4.73, -4.68], ["Mo", -11.33, -14.29, 4.61], ["Mo", -9.67, -12.68, 3.08], ["Mo", -7.99, -10.99, 1.53], ["Mo", -6.36, -9.12, -0.02], ["Mo", -4.79, -7.9, -1.61], ["Mo", -3.22, -6.71, -3.2], ["Mo", -1.8, -4.71, -4.65], ["Mo", -9.65, -15.86, 5.91], ["Mo", -7.97, -14.24, 4.61], ["Mo", -6.42, -12.67, 3.11], ["Mo", -4.87, -11.14, 1.5], ["Mo", -3.23, -9.48, -0.03], ["Mo", -1.64, -7.93, -1.55], ["Mo", -4.81, -14.22, 4.64], ["Mo", -3.24, -12.6, 3.19], ["Mo", -1.65, -11.0, 1.61], ["Mo", 0.13, -9.43, -0.06], ["Mo", -1.66, -14.1, 4.82], ["Mo", -0.01, -12.47, 3.17], ["Mo", -12.82, -12.69, 6.26], ["Mo", -14.68, -4.63, -1.67], ["Mo", -14.71, -7.87, 1.57], ["Mo", -13.42, -6.25, -0.1], ["Mo", -11.22, -4.8, -1.65], ["Mo", -12.97, -9.02, 3.14], ["Mo", -11.71, -7.63, 1.39], ["Mo", -9.4, -6.39, -0.01], ["Mo", -7.98, -4.72, -1.71], ["Mo", -6.44, -3.13, -3.15], ["Mo", -11.26, -11.08, 4.59], ["Mo", -10.04, -9.25, 2.99], ["Mo", -7.72, -7.89, 1.75], ["Mo", -6.34, -6.19, -0.06], ["Mo", -4.79, -4.7, -1.62], ["Mo", -3.31, -2.75, -3.08], ["Mo", -11.19, -14.24, 7.98], ["Mo", -9.66, -13.02, 6.2], ["Mo", -8.14, -11.01, 4.58], ["Mo", -6.11, -9.5, 3.21], ["Mo", -4.81, -7.73, 1.56], ["Mo", -3.22, -6.28, -0.01], ["Mo", -1.71, -4.71, -1.61], ["Mo", -8.04, -14.31, 7.84], ["Mo", -6.45, -12.68, 6.21], ["Mo", -4.85, -11.14, 4.79], ["Mo", -3.57, -9.48, 3.21], ["Mo", -1.92, -7.97, 1.65], ["Mo", -0.08, -6.25, 0.03], ["Mo", -3.21, -12.58, 6.34], ["Mo", -1.66, -11.0, 4.71], ["Mo", 0.37, -9.38, 2.9], ["Mo", -0.1, -12.6, 6.36], ["Mo", 1.55, -11.06, 4.66], ["Mo", -14.5, -4.62, 1.67], ["Mo", -13.0, -6.09, 3.2], ["Mo", -11.4, -4.68, 1.51], ["Mo", -9.67, -3.18, -0.15], ["Mo", -12.49, -9.36, 6.17], ["Mo", -11.3, -7.63, 4.68], ["Mo", -9.6, -6.18, 3.1], ["Mo", -8.0, -4.65, 1.23], ["Mo", -6.39, -3.1, -0.07], ["Mo", -11.13, -11.15, 7.66], ["Mo", -9.64, -9.04, 6.29], ["Mo", -7.99, -7.86, 4.73], ["Mo", -6.43, -6.13, 3.23], ["Mo", -4.85, -4.67, 1.57], ["Mo", -3.28, -3.11, 0.03], ["Mo", -1.71, -1.55, -1.47], ["Mo", -9.48, -12.63, 9.54], ["Mo", -8.07, -11.1, 7.46], ["Mo", -6.34, -9.49, 6.25], ["Mo", -4.8, -7.79, 4.84], ["Mo", -3.3, -6.25, 3.21], ["Mo", -1.72, -4.72, 1.58], ["Mo", -0.11, -3.13, 0.05], ["Mo", -1.66, -7.92, 4.68], ["Mo", -0.11, -6.34, 3.07], ["Mo", -12.82, -3.05, 3.55], ["Mo", -13.0, -6.18, 6.28], ["Mo", -11.25, -4.62, 4.81], ["Mo", -9.56, -3.14, 3.19], ["Mo", -8.09, -1.59, 1.21], ["Mo", -11.29, -10.99, -7.47], ["Mo", -6.52, -3.1, 3.2], ["Mo", -4.86, -1.56, 1.6], ["Mo", 2.84, -12.63, 6.34]]}, "run_times": ["relaxations with the learned potential PET-MAD, and not DFT, 5 runs (55 to 224 atoms): 23 to 45 s each on 4 vCPUs (AMD EPYC).", "PBEsol relaxation, in VASP, 8 runs (200 to 224 atoms): 603 to 4,283 s each on 32 vCPUs (AMD EPYC, Intel Xeon).", "r²SCAN single point with optical matrix elements, in VASP, 6 runs (200 to 224 atoms): 2,000 to 4,576 s each on 32 vCPUs (AMD EPYC, Intel Xeon).", "PBEsol single point with optical matrix elements, in VASP, 6 runs (200 to 224 atoms): 1,331 to 3,195 s each on 32 vCPUs (AMD EPYC).", "LDA single point with optical matrix elements, in VASP, 6 runs (200 to 224 atoms): 1,107 to 3,841 s each on 32 vCPUs (AMD EPYC)."]}